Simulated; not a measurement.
{"formula": "K4Ag3F10", "space_group": "I4/mmm", "property": "Bader charges", "method": {"name": "r²SCAN, with Bader's analysis of the density", "program": "our DFT code", "known_error": "In our tests on over 100 crystals, our DFT code's and VASP's mean charges of an element differed by 0.01 e in the median, and by about 0.3 e at most, in perchlorates, where our DFT code's match a calculation with all the electrons."}, "notes": ["Sites are numbered by element in the order of the structure's list, and are given only where an element's atoms differ by 0.05 e or more.", "A Bader charge is not an oxidation state: in a salt it's usually smaller, and in an alloy it also counts how the atoms share the space.", "Our own script averages the atoms' charges, and gives any maximum of the density on a bond between two like atoms of a non-metal or metalloid to those atoms.", "Electrons between the atoms, as in an electride, count as an atom's unless the density has a maximum there.", "The remaining notes are on the crystal's structure and ground state.", "Without a U, r²SCAN can turn an insulating oxide or halide with moments into a metal.", "r²SCAN can give a metal moments that are too large, or that the real one lacks, and can choose the wrong order."], "caution": "The crystal's structure or ground state is in some doubt; see the notes after the results.", "structure": {"cell": {"a": 4.332, "c": 30.178}, "sites": [["K", "4e", 0, 0, 0.2984], ["K", "4e", 0, 0, 0.4305], ["Ag", "2a", 0, 0, 0], ["Ag", "4e", 0, 0, 0.1423], ["F", "4c", 0, 0.5, 0], ["F", "4e", 0, 0, 0.0711], ["F", "4e", 0, 0, 0.214], ["F", "8g", 0, 0.5, 0.1401]], "relaxed_in": "r²SCAN", "starting_structure": "a calculated one from the Alexandria database"}, "values": {"mean_charges_e": {"K": 0.91, "Ag": 1.21, "F": -0.73}, "charges_of_unlike_sites_e": {"F1": -0.72, "F2": -0.7, "F3": -0.78, "F4": -0.72}, "mean_basin_volumes_Å3": {"K": 20.4, "Ag": 14.0, "F": 15.7}}, "ground_state": {"method": "r²SCAN", "program": "our DFT code", "energy_above_hull_meV_per_atom": 13, "magnetic_order": "ferrimagnetic", "kind_of_order_is_decided_in_this_method": false}, "notes_on_the_results": {"notes": ["The remaining notes are on the crystal's structure and ground state.", "The magnetic order is undecided, since the lowest states are too close to rank with confidence."]}, "run_times": {"this_property": ["Our DFT code, r²SCAN single point with Bader charges (17 atoms, 392 k-points, spin-polarised): 32 s on 16 vCPUs (AMD EPYC)."]}}